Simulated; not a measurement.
{"formula": "TiCrC2", "space_group": "P6_3/mmc", "property": "surface energy and work function", "of": {"face": "(0 0 0 1)", "terminations": ["C, with Cr at 1.14 Å beneath it as cut", "Ti, with C at 1.29 Å beneath it as cut"]}, "method": {"name": "r²SCAN on a slab", "program": "dft", "known_error": "In our r²SCAN tests on four faces of Fe and Ni, work functions were 0.25 to 1.0 eV too low, and Fe's mean surface energy matched measurement; other magnets' are untested."}, "notes": ["The slab was started in the crystal's magnetic order, and no other was tried at the face.", "The surface stress is rough: in our test on one face of a metal, it went from 0.8 to 1.9 N/m with the mesh and the thickness.", "The moments are sizes, for each element's outermost atoms, however deep those lie. Each is within a sphere whose radius is about 0.4 of its atom's shortest bond, so a change in that bond at the face changes the value by that alone.", "The cut breaks 40.0 Ti–C (2.13 Å) and 40.0 Ti–Cr (2.96 Å) bonds per nm², for the two new faces together.", "The slab's two sides differ, so its energy and stress are their means, and any pair of numbers is in the order of the terminations.", "The slab is bare and stoichiometric. A learned potential (PET-OMat) chose its cut and starting positions, from which r²SCAN relaxed it, with its middle held. A reconstruction may have been missed, and no other thickness was tried.", "The remaining notes are on the crystal's structure and ground state.", "r²SCAN puts the magnetic metals Cr, Fe and Co too low in energy beside many of their compounds, so one that has been made can seem unstable, most of all where that element is among its competing phases."], "caution": "Some of these results are doubtful; see the notes after them.", "structure": {"cell": {"a": 2.941, "c": 9.715}, "sites": [["Ti", "2a", 0, 0, 0], ["Cr", "2c", "1/3", "2/3", 0.25], ["C", "4f", "1/3", "2/3", 0.6326]], "relaxed_in": "r²SCAN", "starting_structure": "a calculated one from the Alexandria database", "slab": {"atoms": 64, "thickness_A": 19.4, "surface_cell": {"a": 5.09, "b": 5.89, "gamma": 90.0}}}, "values": {"mean_surface_energy_J_per_m2": 4.22, "work_function_eV": [6.35, 4.32], "mean_tensile_surface_stress_averaged_over_directions_N_per_m": -4.9, "outer_atoms_move_out_from_slab_middle_A": [{"C": {"least": -0.56, "greatest": -0.18}}, {"Ti": -0.1}], "moment_within_spheres_of_topmost_atoms_μB": [{"Cr": 0.02}, {"Cr": 1.16}], "their_moment_within_spheres_in_the_crystal_μB": [{"Cr": 0.62}, {"Cr": 0.62}]}, "ground_state": {"method": "r²SCAN", "program": "dft", "energy_above_hull_meV_per_atom": 60, "magnetic_order": "antiferromagnetic"}, "notes_on_the_results": {"notes": ["Those differ slightly, which adds to the error of any difference between the runs, and can by itself fail a check.", "Relaxing forms new C–C bonds of 1.60 Å.", "Another cut of this face gives 3.6 J/m².", "Another cut of this face gives 4.05 J/m².", "The remaining notes are on the crystal's structure and ground state.", "DFT often gives a metal weak moments that the real one lacks, so this one's may not be real."]}, "run_times": {"this_property": ["The learned potential PET-OMat, first guess at the structure, which DFT may not use (32 atoms): 11 s on 4 vCPUs (Intel Xeon).", "The learned potential PET-OMat, screening and relaxations of candidate slabs, 5 runs: from 13 s (at most 96 atoms) to 3.1 min (at most 164 atoms, 1 face) on 16 vCPUs (AMD EPYC), summing to 7.7 min.", "r²SCAN relaxation in a fixed cell (64 atoms, 28 k-points, spin-polarised, cell with vacuum, 6 steps): 14 min on 16 vCPUs (AMD EPYC).", "r²SCAN single point, 2 runs (spin-polarised): 5 s (64 atoms, 60 k-points, cell with vacuum) and 6 s (32 atoms, 780 k-points) on one H100 GPU.", "r²SCAN relaxation in a fixed cell, with its SCF unconverged (160 atoms, 14 k-points, spin-polarised, cell with vacuum): 67 min on 32 vCPUs (AMD EPYC).", "r²SCAN relaxation in a fixed cell, with its SCF unconverged (160 atoms, 14 k-points, spin-polarised, cell with vacuum): 10 min on one H100 GPU.", "r²SCAN relaxation in a fixed cell, out of memory (160 atoms, 14 k-points, spin-polarised, cell with vacuum): 8 s on 32 vCPUs (AMD EPYC).", "r²SCAN relaxation in a fixed cell, 4 runs (spin-polarised, cell with vacuum): from 3.1 min (64 atoms, 56 k-points, 6 steps) to 16 min (160 atoms, 14 k-points, 6 steps) on 16 vCPUs (AMD EPYC), summing to 41 min.", "r²SCAN single point, 6 runs (spin-polarised): from 1.8 min (32 atoms, 770 k-points) to 19 min (160 atoms, 30 k-points, cell with vacuum) on 16 vCPUs (AMD EPYC), summing to 47 min.", "Together these used 65 vCPU-hours and 10 min of an H100.", "These runs were for 6 cuts of its faces together."]}}